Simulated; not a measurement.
{"formula": "YbAl2", "space_group": "Fd-3m", "property": "relaxed structure and ground state", "method": {"name": "PBE", "program": "dft", "in_general": "The crystal is relaxed with density functional theory in a plane-wave PAW code, using PBE, a GGA functional, with spin. DFT starts from a learned potential's guess (PET-MAD or PET-OMat) where that lies near the starting structure, and from the starting structure too where the guess goes far. A few collinear magnetic orders are tried wherever a moment survives, and the relaxation keeps the starting symmetry unless such an order lowers it. All this is at 0 K, for perfectly ordered crystals, without zero-point energy, spin–orbit coupling, a Hubbard U or long-range dispersion forces."}, "notes": ["Yb's 4f electrons are in the valence. Functionals often place such levels poorly, and we haven't tested PBE on them."], "values": {"volume_Å3_per_atom": 20.38, "density_g_per_cm3": 6.17, "formation_energy_eV_per_atom": -0.416, "band_gap_eV": 0.0, "magnetic_order": "none"}, "structure": {"origin_choice": 2, "cell": {"a": 7.879}, "sites": [["Yb", "8a", 0.125, 0.125, 0.125], ["Al", "16d", 0.5, 0.5, 0.5]], "relaxed_in": "PBE", "starting_structure": "a calculated one from the Materials Project", "before_relaxation": {"space_group": "Fd-3m", "origin_choice": 2, "cell": {"a": 7.973}, "sites": [["Yb", "8a", 0.125, 0.125, 0.125], ["Al", "16d", 0.5, 0.5, 0.5]]}}, "notes_on_the_results": {"notes": ["Relaxed YbAl₂: space group Fd-3m, 6 atoms in the primitive cell, 20.38 Å³ per atom, 6.17 g/cm³", "Neighbours: Yb has 12 Al at 3.27 Å and 4 Yb at 3.41 Å. Al has 6 Al at 2.79 Å and 6 Yb at 3.27 Å [icosahedron].", "Formation energy: −0.416 eV per atom, from fcc Yb (space group Fm-3m) and fcc Al (space group Fm-3m).", "Magnetism: no moments. No lower state came from starting with parallel or opposed spins.", "Band gap (PBE): none, so it is a metal. The density of states at the Fermi level, averaged over about 0.1 eV, is 0.87 per eV per atom."]}, "run_times": {"this_calculation": ["PBE single point, 12 runs: from 1 s (6 atoms, 7×7×7 k-mesh, light settings) to 36 s (6 atoms, 7×7×7 k-mesh, spin-polarised, light settings) on 4 vCPUs, summing to 2.3 min.", "PBE relaxation (6 atoms, 7×7×7 k-mesh, 5 steps): 5 s on 4 vCPUs (AMD EPYC).", "PBE single point with band energies (6 atoms, 7×7×7 k-mesh, bands at 72 k-points): 9 s on 4 vCPUs (Intel Xeon).", "Together these used 10 vCPU-minutes."]}}